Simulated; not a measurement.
{"formula": "MgZnSe2", "space_group": "Pmc2_1", "property": "point defect", "of": {"defect": "interstitial Mg"}, "method": {"name": "r²SCAN+rVV10 supercell at one k-point, searched from several starting structures in PBEsol, corrected for its size, and set against HSE06's band edges", "program": "VASP 6.6.1, with our DFT code for the band edges and the permittivity, and pydefect 0.10.1 for the correction"}, "notes": ["Charges from +2 to 0 were calculated, in a supercell of 48 atoms whose images lie 9.8 Å apart. There, at one mean-value k-point, away from Γ, VASP relaxed eight defect structures with PBEsol, and then, with r²SCAN+rVV10, the best at each charge that the defect held. A relaxation stops, often at its first step in the second functional, once it is predicted to gain under 4 meV more in the first or 8 meV in the second, and that gain is counted. One that runs out of steps may have up to 50 meV left. The size correction (after Kumagai and Oba) uses a static permittivity of 7.6 to 8.1 by axis.", "Only its likeliest places were calculated, so a lower one may have been missed. Only the nearest neighbours are listed, so longer bonds may be left out. HSE06 often makes so wide a gap too narrow, by a few tenths of an eV or, in the widest, by over 2 eV, so levels may lie further from one edge or both than is given, and one just inside the true gap may be missed. The edges' error also passes into the formation energies of charged states, and of those with a shallow or localised carrier.", "The remaining notes are on the crystal's structure and ground state.", "The gap in r²SCAN+rVV10 is typically 20 to 30% too narrow, by our tests."], "caution": "Some of these results are doubtful; see the notes after them.", "values": {"host_band_gap_eV": 3.0, "stable_charges": [2, 1], "further_charges_may_be_stable": true, "transition_levels": [{"charges": "+2/+1", "above_valence_band_eV": null, "below_conduction_band_eV": null}], "formation_energy_with_fermi_level_at_valence_band_top_eV": {"+2": -1.66, "+1": null}, "formation_energy_with_fermi_level_in_mid_gap_eV": 1.34, "growth_for_these_energies": {"favours_the_defect": "most", "chemical_potentials_from_elements_at_0_K_eV": {"Mg": -1.29}, "in_equilibrium_with": ["the phases into which the crystal would decompose, in its place", "elemental Zn", "solid MgSe from the Materials Project", "solid ZnSe from the Materials Project"]}, "opposite_growth": {"chemical_potentials_from_elements_at_0_K_eV": {"Mg": -2.88}, "in_equilibrium_with": ["the phases into which the crystal would decompose, in its place", "solid MgSe from the Materials Project", "solid MgSe₂ from the Materials Project"], "adds_to_formation_energy_eV": 1.59}, "unpaired_electrons": {"+2": 0, "+1": 1}}, "structure": {"cell": {"a": 4.081, "b": 7.11, "c": 6.685}, "sites": [["Mg", "2a", 0, 0.1706, 0], ["Zn", "2b", 0.5, 0.3363, 0.4994], ["Se", "2a", 0, 0.1738, 0.3841], ["Se", "2b", 0.5, 0.3436, 0.8662]], "relaxed_in": "r²SCAN+rVV10", "starting_structure": "a calculated one from the Alexandria database"}, "ground_state": {"method": "r²SCAN+rVV10", "program": "our DFT code", "energy_above_hull_meV_per_atom": 27, "magnetic_order": "none"}, "notes_on_the_results": {"notes": ["Aligned by the mean electrostatic potential, HSE06's valence-band top lies 0.33 eV below r²SCAN+rVV10's, and its conduction-band bottom 0.18 eV above r²SCAN+rVV10's, whose gap is 2.49 eV with the supercell's settings. Unless it is said below, a deep level stays put while those edges move, so its depth changes by that edge's shift.", "It isn't known whether the defect can turn negative.", "At a charge of +2, it has 6 Se at 2.68 to 2.88 Å, 2 Zn at 2.81 Å and 1 Mg at 2.94 Å. At a charge of +1 the defect has the localised electron. 40% of its orbital is on one Zn, with 39% in all on four Se nearby. The Zn's 4 bonds to Se, of 2.36 to 2.54 Å, lengthen by between 0.02 and 0.34 Å. The Zn moves 0.29 Å relative to those neighbours.", "At a charge of 0 it or the atoms near it can rearrange, but the best such structure that was found misses being stable by 0.23 eV where it comes nearest: it has 5 Se at 2.68 to 3.25 Å, 2 Zn at 2.78 to 3.15 Å and 4 Mg at 2.86 to 3.20 Å.", "These energies put the crystal 27 meV per atom above its competing phases of other formulas, which is within the functional's error, so it is taken as level with them, which narrows the chemical potentials' range or fixes them. From its element at 0 K, whatever else that would form, it costs 1.29 eV less.", "The following capture's numbers are only for information, and aren't settled, since the energy of one of its two charges isn't. At a charge of +1 the defect can capture a hole from the valence-band top, which frees 2.62 eV. The atoms then move, by 5.5 amu^½ Å in mass-weighted distance, and give 0.83 eV to phonons, so the emission peaks at 1.79 eV. Of that relaxation, 0.12 eV is the correction for the cell's size, mostly for the ions' polarisation beyond it. The motion and its forces are only those within the cell. By the forces that set off that motion, the phonons' mean energy is 20 meV, and so the Huang–Rhys factor is 41. That makes the band 0.30 eV wide at half its height in the cold, and 0.50 eV at 300 K. The two states' parabolas cross 0.96 eV up, which is the classical barrier to capture without light. Any error in HSE06's gap passes into these energies.", "These further numbers aren't settled. By r²SCAN+rVV10's own states, at +2, +1 and 0, without the trapped one, (+1/0) lies 0.00 eV inside the conduction band.", "At a charge of +1 the electron is loosely trapped. In our tests such ones came out up to 1.1 eV deeper than in HSE06, so that charge's energy and levels aren't settled. Whether a charge more negative than +1 is stable isn't known, since that turns on an energy that this method can't give.", "These numbers aren't settled, and are only for information. With the Fermi level at the valence-band top, the formation energy came out at 0.96 eV at a charge of +1 and 3.92 eV or less at 0. A bound isn't a run's energy, but that of the next charge with a weakly bound carrier added. A localised carrier's energy is from an orbital of the distorted cell without it, and moves with its band edge from r²SCAN to HSE06. Counted from the valence-band top, the runs put the level (+2/+1) at 2.62 eV.", "With the Fermi level less than 0.83 eV above the valence-band top its energy is below zero, so it would form until it had pushed the Fermi level back.", "Another form of this crystal is 3 meV per atom lower, so this one may be unstable to a distortion that this supercell can't hold."], "on_the_method": {"known_error": "This sort of defect wasn't checked systematically, but donors' levels deeper than 0.1 eV were 0.4 eV from measured ones on average, and anion vacancies' 0.6 eV; formation energies were 0.5 eV off for Schottky and Frenkel pairs, nearly all in halides, and a like calculation of neutral oxygen vacancies was 0.8 eV off."}}, "run_times": {"this_property": ["Our DFT code, r²SCAN single point, 2 runs (8 atoms): 7 s (54 k-points) and 10 s (192 k-points) on 4 vCPUs (AMD EPYC).", "Our DFT code, r²SCAN single point with band energies, 2 runs (8 atoms, 54 k-points): 8 s (bands at 4 k-points) and 16 s (bands at 78 k-points) on 4 vCPUs (AMD EPYC).", "Our DFT code, HSE06 single point (8 atoms, 54 k-points): 43 s on 16 vCPUs (Intel Xeon).", "Our DFT code, r²SCAN single point with band energies (8 atoms, 108 k-points, bands at 4 k-points): 7 s on 4 vCPUs (AMD EPYC).", "Our DFT code, r²SCAN DFPT Γ-point phonons, permittivity and Born charges with their ground state (8 atoms, 90 k-points, further k-points of its own for the field's response): 95 s on 16 vCPUs (Intel Xeon).", "pydefect, finite-size charge corrections, 11 runs: 2 to 3 s each on 4 vCPUs (AMD EPYC), summing to 24 s.", "Its runs, timed or not, include those on the perfect crystal, and any on an element, but not those behind its hull of competing phases."]}}